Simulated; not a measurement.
{"formula": "GaF2", "space_group": "C2/c", "property": "Seebeck coefficient against doping and temperature", "of": {"carriers": "electrons"}, "method": {"name": "Boltzmann equation at a constant relaxation time, on r²SCAN's bands with spin–orbit coupling", "program": "The DFT code and BoltzTraP2 26.3.1", "known_error": "In our only tests with gaps over 1 eV in r²SCAN, on three oxides and TiCoSb, whose gaps reach 2.2 eV, it fell short of all 14 measured coefficients, typically by a third."}, "notes": ["BoltzTraP2 interpolated the bands from 196 k-points that symmetry leaves distinct, and misses further points near the edges by about 1 meV.", "Each mass is that of one parabolic band with as many electrons and the same conductivity or Seebeck coefficient.", "The values without an axis are for grains of all orientations side by side. In so low a symmetry the axes are the conductivity's principal ones, which are found anew at each doping and temperature.", "While one sign of carrier conducts, the coefficient depends on how the relaxation time changes with energy, and not on its length. The second set of values has scattering in proportion to the density of states, which in doped crystals missed measurements by more, nearly always falling short, and sometimes had the wrong sign.", "The highest power factor is sought among the dopings of 10¹⁷ to 10²¹ per cm³ that give the coefficient the carriers' own sign, and leave the Fermi level within 0.5 eV of the gap.", "Doping only moves the Fermi level in the static crystal's bands, which is crude at 10²¹ per cm³. Phonon drag and polarons are left out, and whether the crystal can be so doped or so heated isn't calculated.", "The remaining notes are on the crystal's structure and ground state.", "The gap of a halide in r²SCAN is typically 25 to 35% too narrow, by our tests."], "caution": "Some of these results are doubtful; see the notes after them.", "values": {"net_doping_per_cm3": [1e+18, 1e+19, 1e+20, 1e+21], "seebeck_coefficient_microvolt_per_K": {"300 K": [-422, -230, -78, null], "600 K": [-512, -316, -138, null], "900 K": [-566, -368, -182, null]}, "seebeck_coefficient_with_scattering_by_density_of_states_microvolt_per_K": {"300 K": [-373, -186, -52, null], "600 K": [-464, -269, -100, null], "900 K": [-515, -319, -137, null]}, "seebeck_coefficient_by_axis_microvolt_per_K": {"best conducting": {"300 K": [-421, -229, -77, null], "600 K": [-511, -315, -138, null], "900 K": [-566, -369, -183, null]}, "second": {"300 K": [-422, -230, -78, null], "600 K": [-512, -316, -139, null], "900 K": [-568, -370, -184, null]}, "third": {"300 K": [-422, -230, -78, null], "600 K": [-513, -317, -136, null], "900 K": [-564, -366, -179, null]}}, "conductivity_over_relaxation_time_1e18_per_ohm_m_s": {"300 K": [0.048, 0.48, 4.7, null], "600 K": [0.047, 0.47, 4.6, null], "900 K": [0.046, 0.46, 4.5, null]}, "conductivity_over_relaxation_time_by_axis_1e18_per_ohm_m_s": {"best conducting": {"300 K": [0.05, 0.5, 4.8, null], "600 K": [0.049, 0.48, 4.7, null], "900 K": [0.047, 0.47, 4.6, null]}, "second": {"300 K": [0.048, 0.47, 4.6, null], "600 K": [0.046, 0.46, 4.5, null], "900 K": [0.045, 0.45, 4.4, null]}, "third": {"300 K": [0.047, 0.47, 4.6, null], "600 K": [0.046, 0.46, 4.5, null], "900 K": [0.045, 0.45, 4.4, null]}}, "fermi_level_above_the_conduction_band_bottom_eV": {"300 K": [-0.06, 0.01, 0.13, null], "600 K": [-0.18, -0.05, 0.11, null], "900 K": [-0.32, -0.13, 0.08, null]}, "conductivity_mass_in_electron_masses": {"300 K": [0.58, 0.59, 0.6, null], "600 K": [0.6, 0.6, 0.62, null], "900 K": [0.62, 0.62, 0.63, null]}, "seebeck_mass_in_electron_masses": {"300 K": [0.57, 0.57, 0.58, null], "600 K": [0.58, 0.58, 0.58, null], "900 K": [0.58, 0.58, 0.59, null]}, "highest_power_factor_over_relaxation_time_1e10_W_per_m_K2_s": {"300 K": 3.1, "600 K": 8.7, "900 K": 16}, "doping_at_that_power_factor_per_cm3": {"300 K": 4e+19, "600 K": 1e+20, "900 K": 2e+20}, "seebeck_coefficient_at_that_power_factor_microvolt_per_K": {"300 K": -129, "600 K": -135, "900 K": -136}, "gap_of_these_bands_eV": 3.04}, "structure": {"cell": {"a": 12.691, "b": 4.897, "c": 5.381, "beta": 106.69}, "sites": [["Ga", "4c", 0.25, 0.25, 0], ["Ga", "4e", 0, 0.2469, 0.25], ["F", "8f", 0.1085, 0.1079, 0.9306], ["F", "8f", 0.2063, 0.4526, 0.681]], "relaxed_in": "r²SCAN", "starting_structure": "a calculated one from the Alexandria database"}, "ground_state": {"method": "r²SCAN", "program": "dft", "energy_above_hull_meV_per_atom": 96, "magnetic_order": "none"}, "notes_on_the_results": {"notes": ["The bands have a gap of 3.04 eV, against a gap of 3.04 eV without spin–orbit coupling.", "Within 0.3 eV of their bottom, the conduction bands have minima at the zone-boundary point k = (1, 0, 0) (one valley). Here k is in the reciprocal axes of the conventional cell. Valleys with a barrier of under 15 meV between them count as one.", "A null Seebeck coefficient at one doping is where the Fermi level would lie over 0.5 eV beyond the gap, which wasn't calculated."]}, "run_times": {"this_property": ["r²SCAN+SOC single point with band energies, 3 runs (12 atoms, 60 k-points): from 7 s (bands at 29 k-points) to 12 s (bands at 72 k-points) on 16 vCPUs, summing to 30 s.", "BoltzTraP2, band interpolation and Boltzmann transport (12 atoms, 4 bands, 196 irreducible k-points): 5 s on 4 vCPUs (Intel Xeon).", "BoltzTraP2, band interpolation and search for valleys (12 atoms, 4 bands, 196 irreducible k-points): 3 s on 4 vCPUs (Intel Xeon).", "Together these used 8.5 vCPU-minutes."]}}